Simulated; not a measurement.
{"formula": "La4O4S3", "space_group": "Amm2", "property": "Bader charges", "method": {"name": "r²SCAN, with Bader's analysis of the density", "program": "our DFT code", "known_error": "In our tests on over 100 crystals, our DFT code's and VASP's mean charges of an element differed by 0.01 e in the median, and by about 0.3 e at most, in perchlorates, where our DFT code's match a calculation with all the electrons."}, "notes": ["Sites are numbered by element in the order of the structure's list, and are given only where an element's atoms differ by 0.05 e or more.", "A Bader charge is not an oxidation state: in a salt it's usually smaller, and in an alloy it also counts how the atoms share the space.", "Our own script averages the atoms' charges, and gives any maximum of the density on a bond between two like atoms of a non-metal or metalloid to those atoms.", "The remaining notes are on the crystal's structure and ground state.", "The gap in r²SCAN is typically 20 to 30% too narrow, by our tests."], "structure": {"cell": {"a": 8.478, "b": 4.038, "c": 12.91}, "sites": [["La", "2a", 0, 0, 0], ["La", "2b", 0.5, 0, 0.0188], ["La", "4c", 0.2349, 0, 0.6938], ["O", "2a", 0, 0, 0.5921], ["O", "2b", 0.5, 0, 0.6209], ["O", "4c", 0.2435, 0, 0.0922], ["S", "2a", 0, 0, 0.3158], ["S", "4c", 0.3732, 0, 0.3573]], "relaxed_in": "r²SCAN", "starting_structure": "a calculated one, made by putting other elements into a structure from the Materials Project or the Crystallography Open Database and relaxing it with the learned potential PET-OMat"}, "values": {"mean_charges_e": {"La": 2.07, "O": -1.35, "S": -0.95}, "charges_of_unlike_sites_e": {"S1": -1.33, "S2": -0.76}, "mean_basin_volumes_Å3": {"La": 19.7, "O": 14.4, "S": 28.2}}, "ground_state": {"method": "r²SCAN", "program": "our DFT code", "energy_above_hull_meV_per_atom": 1, "magnetic_order": "none"}, "run_times": {"this_property": ["Our DFT code, r²SCAN single point with Bader charges (11 atoms, 162 k-points): 20 s on 4 vCPUs (AMD EPYC)."]}}